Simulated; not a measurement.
{"step": "AlH3(N(CH3)3)* → AlH3* + N(CH3)3*", "covered_by": "CH2CHCH2*, 3 in the cell, or 3.0 a nm²", "face": "RhAl(110)", "about": "Part of a network of reactions for the thermal atomic layer deposition of RhAl on itself. The slab was cut from the crystal at rev-vdW-DF2's lattice (a = 2.990 Å), and is 6.4 Å thick, with its lowest 50% of atoms held and Al and Rh outermost. In rev-vdW-DF2 it had the lowest surface energy of 8 endings of 5 low-index faces that aren't polar, each in its smallest cell, at chemical potentials midway between those of the film's equilibria with its two neighbouring solids. In rev-vdW-DF2's tests of this slab with Cl, CO and an adatom, a finer k-mesh than the energies' moved an energy of adsorption by up to 0.04 eV (2.3%), a wider cell (where the site was the same) by 0.009 eV (0.5%), and more held layers by 0.06 eV (3.7%), where the percentages are of those energies' mean size.", "method": "Plane-wave PAW DFT in our DFT code. rev-vdW-DF2 made the structures and vibrations, from starts that learned potentials proposed, and r²SCAN+rVV10, optB88-vdW and RPBE are single points on those structures. optB88-vdW is close kin to rev-vdW-DF2, so their agreement shows little. RPBE has no dispersion, so it binds large fragments too weakly, to the slab and to each other. A star marks what is adsorbed. Energies are electronic, with no zero-point energy unless they say so. PET-MAD ran with D3 dispersion. The slab is Al32Rh32, with its lowest 32 atoms held, in a cell of 1.01 nm² by 27.5 Å, with a dipole correction. Its k-mesh is 2×2 shifted for structures and 3×3 for energies, which are extrapolated from a Gaussian smearing of 0.2 eV. Each energy had a search for lower electronic states. rev-vdW-DF2's also tested for a magnet, and the other methods have spin only where it found one. In a bond or a structure the slab's atoms are marked (s) and the layer's (l), and z is from the slab's highest atom under the layer alone. Atoms count as bonded within 1.22 times the sum of their covalent radii plus 0.1 Å, and hollows of different stacking aren't told apart. Wavenumbers are with the slab held still, so by the reduced mass the stretch of a bond to one of its atoms is too low, by up to about half where that atom is much the lighter. The layer is held still too, so the stretch of a heavy atom's bond to one of its light atoms can be several times too low. The layer's copies are spectators, and whatever the equation names is added to them. Every structure has that same count, which stay whole on the slab but are arranged anew, and its energy is taken against the layer alone, as its own search arranged it, which needn't be the lowest way. What is added can squeeze the spectators into the rest of a small cell, which can cost more than on a wide face at this coverage. Only a metal atom that is added, bare or in a complex, may bond to spectators, and not if one of its ligands is their like. Any other bond to one counts as another species, and so as another step. Whether such a layer would form, or last at a process's temperature, isn't tested here. Each reactant and product is at its lowest found, in a cell of its own with the whole layer. But AlH3(N(CH3)3)* was sought by landing the free molecule, so a lower form may lie behind a barrier. A path may pass through such a form, and the values still count from the given one.", "the_layer_alone_in_rev-vdW-DF2": {"copies_by_their_bonds": {"C to 1 Rh (×3)": 3}}, "search": "The learned potential PET-MAD began 18 scans and 40 guesses with the bonds half made, tried tops in 64 further arrangements of the spectators, and refined the lowest. DFT tried 2 of its lowest paths, and a lower one may exist. Moves between sites, of the spectators too, are taken to be faster than the step.", "known_errors": ["Against 15 barriers of small molecules on Ru, Rh, Ir and NiAl, derived from measurements (three are those of functionals that match molecular beams, one of them RPBE), the mean absolute error was 0.41 eV (46% of the mean size) in rev-vdW-DF2, 0.50 (55%) in r²SCAN+rVV10, 0.35 (39%) in optB88-vdW and 0.16 (18%) in RPBE. On average rev-vdW-DF2 put the 7 from the gas 0.56 eV (77%) too low, the 5 splittings on the surface 0.29 eV (31%) too low and the 3 recombinations 0.28 eV (22%) too high. In rev-vdW-DF2, 29 differences between them of over 0.2 eV (0.87 on average) were 58% off, and 86% had the right sign. So rev-vdW-DF2 missed our pass mark (0.2 eV and 25%, with differences under 50% off and 85% right in sign). RPBE met it. Trends between faces are barely tested. No measured case had a halogen, a precursor or a large ligand, or was on Mo or a silicide.", "In all 26 whole reactions that were checked against tabulated enthalpies (of metal halides, carbonyls and RuO₄), all four methods put the way from the gaseous precursor to the film too far uphill, by a mean 1.6 to 1.9 eV a molecule (47% to 57% of the mean size). Their spread doesn't show this error, and how it's shared among the steps is unknown.", "That check is of clean faces. Among spectators only two values were checked, water's binding among O on Ru and CO's barrier to burning among O on Rh (with 0.44 of a layer, against the measured 0.5), and the mean absolute error was 0.18 eV (20% of the mean size) in rev-vdW-DF2, 0.33 (37%) in r²SCAN+rVV10, 0.18 (21%) in optB88-vdW and 0.27 (30%) in RPBE. These are too few for a pass.", "A lower arrangement may exist. A fragment that is no step's reactant has seldom had such a start.", "Of 161 random states and tops on covered faces, a search twice as long from another seed found one lower by over 0.1 eV for 29 (18%), by 1.12 eV at most, and only a higher one for 25. It found one for 1 of the 2 that had none.", "In 14 random cases with no spin in the narrower cells, VASP's r²SCAN+rVV10 gave the saddles' heights over their two ends within 0.008 eV of this program's on average (1.0% of their mean size), and 0.04 eV at worst."], "outcome": "On the lowest proposed path DFT couldn't converge this step's saddle, so the barrier is only an estimate, which may be too high or too low. The top is no stationary point: DFT relaxed it with its reacting coordinates held where PET-MAD's path was highest, and with springs on any other bond within the adsorbate that was about to part. ", "top_above_the_reactants_eV": {"clean": {"rev-vdW-DF2": 0.9, "r²SCAN+rVV10": 0.99, "optB88-vdW": 0.89, "RPBE": 0.81}}, "top_above_the_free_molecule_eV": {"clean": {"rev-vdW-DF2": -2.28, "r²SCAN+rVV10": -2.64, "optB88-vdW": -2.14, "RPBE": -1.43}}, "entrance": "PET-MAD pressed the molecule through the layer onto the slab and lifted it off in several ways, and DFT relaxed only the highest point of the lowest one or two, with the height of its centre held and springs that keep its bonds from stretching far, which can raise it. A point whose layer then moved by over 0.8 Å is passed over, so the easiest way in may be lower. It lay 3.1 Å from the slab, and at -0.57 eV against the free molecule in rev-vdW-DF2. So no clear barrier over the gas was seen, but the potential may hide one further in. The layer moved by up to 0.4 Å in that relaxation, so a point further in may lie higher.", "in_rev-vdW-DF2": {"apart": {"AlH3(N(CH3)3)*": "Al to 1 Al and 2 Rh; H to 1 Rh (×2)"}, "at_the_top": {"bonds_to_the_slab_Å": {"Al1–Rh(s)": [2.44, 2.46], "Al1–Al(s)": [2.79], "H16–Rh(s)": [1.7], "H17–Rh(s)": [1.69]}, "own_bonds_Å": {"C2–N6": 1.46, "N6–C7": 1.46, "N6–C11": 1.46, "Al1–H15": 1.59, "Al1–H16": 1.84, "Al1–H17": 1.88}, "bader_charge_e": 0.44, "bader_charges_e": {"Al1": 2.0, "C2": 0.33, "N6": -0.96, "C7": 0.33, "C11": 0.33}, "work_function_eV": {"the_layer_alone": 3.93, "with_it": 3.58}, "to_the_nearest_spectators_Å": ["H16–H(l) 2.28", "H8–H(l) 2.39", "Al1–H(l) 3.26"]}}, "doubts": ["Some of these results are doubtful; see the notes after them."], "notes_on_the_results": {"doubts": ["On PET-MAD 16 of 112 starts of AlH3(N(CH3)3)* on the clean face broke up, so it may split as it lands. Its state is only the lowest that stayed whole."]}, "run_times": ["a search for a fragment's layers with the learned potential PET-MAD (144 atoms): 6,071 s on 16 vCPUs (AMD EPYC).", "anneals by molecular dynamics, and relaxations with a learned potential, and not DFT (88 atoms): 100 s on one shared H100.", "relaxations with a learned potential, and not DFT (88 atoms): 2 s on one shared H100.", "rev-vdW-DF2 relaxation of a slab in our DFT code, 4 runs (88 atoms): 99 to 197 s each on 16 vCPUs (AMD EPYC).", "rev-vdW-DF2 single point on a slab in our DFT code, with a search for lower electronic states, 4 runs (88 to 105 atoms): 28 to 309 s each on 16 vCPUs (AMD EPYC, Intel Xeon).", "a search for a fragment's poses with the learned potential PET-MAD (81 atoms): 670 s on 16 vCPUs (AMD EPYC).", "a search for a step's saddles with the learned potential PET-MAD, 2 runs (81 to 105 atoms): 1,495 to 2,541 s each on 16 vCPUs (Intel Xeon).", "a search for a fragment's poses among spectators with the learned potential PET-MAD (105 atoms): 1,049 s on 16 vCPUs (AMD EPYC).", "rev-vdW-DF2 search for a saddle and its ends in our DFT code, with the learned potential PET-MAD choosing the steps (105 atoms): 1,216 s on 16 vCPUs (AMD EPYC).", "r²SCAN+rVV10 single point on a slab in our DFT code, with a search for lower electronic states, 2 runs (88 to 105 atoms): 109 to 118 s each on 16 vCPUs (AMD EPYC).", "optB88-vdW single point on a slab in our DFT code, with a search for lower electronic states, 2 runs (88 to 105 atoms): 39 to 49 s each on 16 vCPUs (AMD EPYC).", "RPBE single point on a slab in our DFT code, with a search for lower electronic states, 2 runs (88 to 105 atoms): 30 to 95 s each on 16 vCPUs (AMD EPYC, Intel Xeon).", "rev-vdW-DF2 force constants of an adsorbate by finite differences in our DFT code, 3 runs (105 atoms): 357 to 588 s each on 16 vCPUs (AMD EPYC, Intel Xeon)."]}